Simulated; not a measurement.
{"subject": "A step of wet etching: the Ge–O bond of Ge(OH)F₂–OSiH₃, attacked in water by OH⁻, with 3 further water molecules", "context": "The cluster is a free molecule that stands for one site of SiGe's oxide, with no lattice to hold it. The etchant is met in TMAH, KOH and ammonia baths. Clusters and etchants are crossed systematically, so this needn't be a workable etch, and one step's rate isn't a film's etch rate.", "cluster_smiles": "[OH][Ge:1]([F])([F])[O:2][SiH3]", "etchant_smiles": "[OH-:3]", "numbered_atoms": "1 is the centre, 2 leaves it, and 3 or an atom like it attacks. Protons on N, O, S and halogens are free to move, so the names are of the starting forms.", "total_charge": -1, "method": {"search": "A learned potential (OrbMol-v2), with a correction for the solvent that we fitted to DFT, searched at random for the complexes, intermediates and saddles, with protons passing directly or by way of the other molecules. It kept only paths on which the named etchant breaks the named bond, though a water may bind the centre too, and which leave the cluster's other bonds whole. So an attack by another of the molecules, on another bond or on a capping group may be faster. Most of that search ran on a quicker network that we taught to copy the potential, which then refined the lowest. All structures are closed shells, so no path by way of radicals, or of the solid's own electrons and holes, was searched.", "structures_and_vibrations": "B3LYP-D4 in PySCF, in a C-PCM continuum of water with SMD's radii (but at least 2 Å for metals), then converged the lowest candidates, followed each saddle downhill to both its ends by relaxations in short steps, and gave the vibrations, by differences of its forces. Its basis is def2-SVP on H to F, and def2-TZVP on heavier atoms without the main groups' f functions, with diffuse functions on N, chalcogens and halogens. Every structure, vibration and energy here is from DFT or beyond. ", "energies": "Final energies are single points by PySCF, in the def2-TZVPD basis with density fitting, in SMD's continuum of water at 25 °C, with SMD18's radii for Br and I and at least 2 Å for each metal. Elements past Kr have def2's scalar-relativistic core potentials, and there is no other relativity, no spin–orbit coupling and no counterpoise correction. The second continuum is C-PCM, with 1.2 times the van der Waals radii (1.32 Å for H, and at least 2.4 Å for metals) and no surface tensions. The values in a vacuum are on the same structures. There most ions with two or more negative charges don't bind their last electrons, which only the basis holds in. CCSD(T) is a composite estimate of its basis limit in a vacuum, with ωB97M-V's solvation energy added: Hartree–Fock in quadruple zeta, MP2's correlation extrapolated from triple and quadruple zeta (both by PySCF), and Psi4's DLPNO-CCSD(T) less its local MP2 in triple zeta, with its normal cut-offs, but for a tight one on pairs and looser ones on triples. The bases are jun-cc-pV(n+d)Z for H, B to F and Al to Cl, cc-pwCVnZ for the d block, and aug-cc-pwCVnZ less its highest diffuse shell for the heavier p block, with core potentials from Cu on. The d block's outer cores and the heavier p block's d shells are correlated, and other cores are frozen. On 14 small reactions of ours, the local approximation was 0.014 eV (0.6% of their mean size) from canonical CCSD(T) on average, and at most 0.04 eV (3%), and bound every complex a little too weakly.", "charges_and_bond_orders": "Charges, Wiberg's bond orders (both in intrinsic atomic orbitals) and frontier levels are ωB97M-V's in SMD. Atoms are numbered by their lines in that point's own structure, and angles are in degrees.", "free_energies": "A free energy adds to each method's energy the zero-point and thermal terms of a rigid rotor and harmonic oscillator, with Grimme's free-rotor entropy for soft modes, at 1 mol/L. Each state is the lowest arrangement that was found for it, with no symmetry number or entropy of conformers, so values are for one bond. Changes of conformer and of hydrogen bonds, the moves of protons away from an intermediate's centre or within the reactants' and products' complexes, and a metal's uptake of water are all taken to be fast.", "barriers_and_rates": "The barrier is the largest rise in free energy along the path, from the separate reactants, their complex, or any intermediate that is reached before that rise's top. B3LYP-D4, with estimated thermal terms, judges which minima off the path are so reached. But where such a minimum seemed deep enough to raise the barrier, and its way in lay within about 30 kJ/mol of that top, ωB97M-V at 25 °C settles it for all methods. Every method's barrier is along the path that is lowest by ωB97M-V, which needn't be its own lowest. Rates are Eyring's, with no tunnelling or recrossing. The continuum is that of pure water at 25 °C at every temperature, which is a rough stand-in for a hot or concentrated bath, and its own entropy is counted in the energy. Bringing molecules together costs a gas's entropy here, so a barrier from the separate reactants probably grows too fast with temperature, by roughly 15 kJ/mol in 100 K, and these rates give no reliable activation energy."}, "known_errors": "These calculations missed their check against measurements, in every method. On 31 measured rates of molecules in water, ωB97M-V's barriers are 13 kJ/mol (17%) off on average, which is over a hundredfold in rate. It orders 49 of 53 clearly different pairs of molecules' rates rightly, but its differences are about as far off as the measured ones are large. Against 19 etch rates of Si, Ge and their compounds, each taken as one site's barrier, it's 27 kJ/mol (30%) off, and orders only 16 of 21 clear pairs rightly, so it doesn't predict selectivities. Its 22 activation energies are 30 kJ/mol (51%) too low on average. No molecule tested an oxidation, fluoride's attack on Si, or any bond of Si or Ge but Si–O, and nothing tested HfO₂, ZrO₂, a low-k film or any III–V compound but AlN. Water's own path also runs in such a bath, so a barrier above water's doesn't mean that this etchant slows the step. In our own tests, three new searches in place of the one, with an earlier and less thorough way of following them up, moved 102 barriers by 4 kJ/mol (6%) on average, 13 of them by over 10, and by at most 26. Converging and vibrating the structures again in a triple-zeta basis on every atom moved 21 smaller cases' barriers by 1.2 kJ/mol (1.4%) on average, and by at most 4. The forces leave out the grid's response. Adding it, on a finer grid, moved 34 structures' free energies by 0.3 kJ/mol on average (0.4% of a typical barrier), and by at most 3.", "separate_reactants": {"about": "The zero of every level is the cluster alone at 1 mol/L, and the etchant together with its waters at 1 mol/L, each in the continuum.", "cluster": {"centre": "Ge2", "centre's_charge": 1.94, "centre's_neighbours": [{"atoms": "Ge2–O5", "group": "O(Si), which leaves", "length_ang": 1.727, "bond_order": 0.81, "charge": -0.97, "hydrogen_bonds_accepted": 0}, {"atoms": "Ge2–O1", "group": "OH", "length_ang": 1.746, "bond_order": 0.84, "charge": -0.84, "hydrogen_bonds_accepted": 0, "angle_from_the_leaving_atom": 112}, {"atoms": "Ge2–F3", "group": "F", "length_ang": 1.743, "bond_order": 0.65, "charge": -0.56, "hydrogen_bonds_accepted": 0, "angle_from_the_leaving_atom": 109}, {"atoms": "Ge2–F4", "group": "F", "length_ang": 1.744, "bond_order": 0.65, "charge": -0.56, "hydrogen_bonds_accepted": 0, "angle_from_the_leaving_atom": 109}], "highest_filled_eV": -11.454, "lowest_empty_eV": 0.32}, "etchant_with_its_waters": {"molecules": "OH⁻ + 3 H₂O", "highest_filled_eV": -9.85}}, "mechanism": "associative: the centre takes a new group, and the bond breaks afterwards", "lowest_path_found": [{"point": "the reactants' complex", "molecules": "GeSiH₃O₂F₂⁻ + 4 H₂O", "free_energy_at_25_C_kJ_per_mol": {"ωB97M-V": -28.1, "PBE0-D3(BJ)": -27.9, "r²SCAN-D4": -31.6, "LC-ωPBE-D3(BJ)": -21.9, "ωB97M-V in C-PCM": -34.2}, "energy_without_thermal_terms_by_ωB97M-V_kJ_per_mol": -104.8, "centre": "Ge2", "centre's_charge": 1.83, "centre's_neighbours": [{"atoms": "Ge2–O5", "group": "O(Si), which leaves", "length_ang": 1.771, "bond_order": 0.71, "charge": -0.97, "hydrogen_bonds_accepted": 1}, {"atoms": "Ge2–O1", "group": "O", "length_ang": 1.69, "bond_order": 1.12, "charge": -1.0, "hydrogen_bonds_accepted": 2, "angle_from_the_leaving_atom": 118}, {"atoms": "Ge2–F3", "group": "F", "length_ang": 1.771, "bond_order": 0.6, "charge": -0.58, "hydrogen_bonds_accepted": 0, "angle_from_the_leaving_atom": 104}, {"atoms": "Ge2–F4", "group": "F", "length_ang": 1.766, "bond_order": 0.61, "charge": -0.58, "hydrogen_bonds_accepted": 0, "angle_from_the_leaving_atom": 103}]}, {"point": "saddle 1", "what": "Between the two ends of its descents, Ge2–O8 forms.", "unstable_mode_per_cm": "43i", "that_mode_mostly_changes": ["Ge2–O8"], "free_energy_at_25_C_kJ_per_mol": {"ωB97M-V": -18.5, "PBE0-D3(BJ)": -11.1, "r²SCAN-D4": -19.4, "LC-ωPBE-D3(BJ)": -9.7, "ωB97M-V in C-PCM": -26.5}, "energy_without_thermal_terms_by_ωB97M-V_kJ_per_mol": -83.4, "centre": "Ge2", "centre's_charge": 1.79, "centre's_neighbours": [{"atoms": "Ge2–O5", "group": "O(Si), which leaves", "length_ang": 1.766, "bond_order": 0.72, "charge": -0.98, "hydrogen_bonds_accepted": 0}, {"atoms": "Ge2–O1", "group": "O", "length_ang": 1.695, "bond_order": 1.09, "charge": -1.0, "hydrogen_bonds_accepted": 2, "angle_from_the_leaving_atom": 122}, {"atoms": "Ge2–F3", "group": "F", "length_ang": 1.796, "bond_order": 0.56, "charge": -0.61, "hydrogen_bonds_accepted": 0, "angle_from_the_leaving_atom": 99}, {"atoms": "Ge2–F4", "group": "F", "length_ang": 1.774, "bond_order": 0.59, "charge": -0.58, "hydrogen_bonds_accepted": 0, "angle_from_the_leaving_atom": 108}, {"atoms": "Ge2–O8", "group": "OH₂", "length_ang": 2.688, "bond_order": 0.12, "charge": -0.8, "hydrogen_bonds_accepted": 0, "angle_from_the_leaving_atom": 79}], "other_imaginary_modes_counted_as_real_per_cm": ["11i"]}, {"point": "intermediate 1", "what": "an adduct", "molecules": "GeSiH₅O₃F₂⁻ + 3 H₂O", "free_energy_at_25_C_kJ_per_mol": {"ωB97M-V": -25.0, "PBE0-D3(BJ)": -19.8, "r²SCAN-D4": -32.9, "LC-ωPBE-D3(BJ)": -15.4, "ωB97M-V in C-PCM": -33.7}, "energy_without_thermal_terms_by_ωB97M-V_kJ_per_mol": -107.2, "centre": "Ge2", "centre's_charge": 1.76, "centre's_neighbours": [{"atoms": "Ge2–O5", "group": "O(Si), which leaves", "length_ang": 1.79, "bond_order": 0.69, "charge": -0.99, "hydrogen_bonds_accepted": 0}, {"atoms": "Ge2–O1", "group": "O", "length_ang": 1.719, "bond_order": 1.01, "charge": -1.03, "hydrogen_bonds_accepted": 2, "angle_from_the_leaving_atom": 125}, {"atoms": "Ge2–F3", "group": "F", "length_ang": 1.842, "bond_order": 0.51, "charge": -0.63, "hydrogen_bonds_accepted": 0, "angle_from_the_leaving_atom": 92}, {"atoms": "Ge2–F4", "group": "F", "length_ang": 1.787, "bond_order": 0.58, "charge": -0.6, "hydrogen_bonds_accepted": 0, "angle_from_the_leaving_atom": 114}, {"atoms": "Ge2–O9", "group": "OH₂", "length_ang": 2.134, "bond_order": 0.32, "charge": -0.72, "hydrogen_bonds_accepted": 0, "angle_from_the_leaving_atom": 83}]}, {"point": "saddle 2", "what": "Between the two ends of its descents, H11 moves from O8 to O1 and H18 moves from O9 to O8.", "unstable_mode_per_cm": "903i", "that_mode_mostly_changes": ["O8–H11", "O1–H11"], "free_energy_at_25_C_kJ_per_mol": {"ωB97M-V": -17.4, "PBE0-D3(BJ)": -17.4, "r²SCAN-D4": -31.3, "LC-ωPBE-D3(BJ)": -11.4, "ωB97M-V in C-PCM": -29.4}, "energy_without_thermal_terms_by_ωB97M-V_kJ_per_mol": -88.0, "centre": "Ge2", "centre's_charge": 1.79, "centre's_neighbours": [{"atoms": "Ge2–O5", "group": "O(Si), which leaves", "length_ang": 1.785, "bond_order": 0.7, "charge": -0.99, "hydrogen_bonds_accepted": 0}, {"atoms": "Ge2–O1", "group": "OH", "length_ang": 1.736, "bond_order": 0.94, "charge": -0.99, "hydrogen_bonds_accepted": 0, "angle_from_the_leaving_atom": 124}, {"atoms": "Ge2–F3", "group": "F", "length_ang": 1.787, "bond_order": 0.57, "charge": -0.6, "hydrogen_bonds_accepted": 0, "angle_from_the_leaving_atom": 113}, {"atoms": "Ge2–F4", "group": "F", "length_ang": 1.825, "bond_order": 0.53, "charge": -0.63, "hydrogen_bonds_accepted": 0, "angle_from_the_leaving_atom": 92}, {"atoms": "Ge2–O9", "group": "OH₂", "length_ang": 2.098, "bond_order": 0.34, "charge": -0.72, "hydrogen_bonds_accepted": 0, "angle_from_the_leaving_atom": 87}], "other_changing_bonds": [{"atoms": "O1–H11", "length_ang": 1.211, "bond_order": 0.42}, {"atoms": "O8–H11", "length_ang": 1.214, "bond_order": 0.43}, {"atoms": "O8–H18", "length_ang": 1.625, "bond_order": 0.15}]}, {"point": "intermediate 2", "what": "an adduct", "molecules": "GeSiH₅O₃F₂⁻ + 3 H₂O", "free_energy_at_25_C_kJ_per_mol": {"ωB97M-V": -97.6, "PBE0-D3(BJ)": -86.9, "r²SCAN-D4": -97.7, "LC-ωPBE-D3(BJ)": -87.8, "ωB97M-V in C-PCM": -105.3}, "energy_without_thermal_terms_by_ωB97M-V_kJ_per_mol": -180.6, "centre": "Ge2", "centre's_charge": 1.8, "centre's_neighbours": [{"atoms": "Ge2–O5", "group": "O(Si), which leaves", "length_ang": 1.787, "bond_order": 0.7, "charge": -0.98, "hydrogen_bonds_accepted": 0}, {"atoms": "Ge2–O1", "group": "OH", "length_ang": 1.803, "bond_order": 0.71, "charge": -0.85, "hydrogen_bonds_accepted": 1, "angle_from_the_leaving_atom": 119}, {"atoms": "Ge2–F3", "group": "F", "length_ang": 1.837, "bond_order": 0.51, "charge": -0.64, "hydrogen_bonds_accepted": 0, "angle_from_the_leaving_atom": 91}, {"atoms": "Ge2–F4", "group": "F", "length_ang": 1.888, "bond_order": 0.44, "charge": -0.61, "hydrogen_bonds_accepted": 1, "angle_from_the_leaving_atom": 90}, {"atoms": "Ge2–O7", "group": "OH", "length_ang": 1.8, "bond_order": 0.72, "charge": -0.85, "hydrogen_bonds_accepted": 1, "angle_from_the_leaving_atom": 119}]}, {"point": "saddle 3", "what": "Between the two ends of its descents, Ge2–O10 forms.", "unstable_mode_per_cm": "77i", "that_mode_mostly_changes": ["Ge2–O10"], "free_energy_at_25_C_kJ_per_mol": {"ωB97M-V": -71.6, "PBE0-D3(BJ)": -55.8, "r²SCAN-D4": -72.1, "LC-ωPBE-D3(BJ)": -57.6, "ωB97M-V in C-PCM": -79.5}, "energy_without_thermal_terms_by_ωB97M-V_kJ_per_mol": -153.7, "centre": "Ge2", "centre's_charge": 1.77, "centre's_neighbours": [{"atoms": "Ge2–O5", "group": "O(Si), which leaves", "length_ang": 1.807, "bond_order": 0.65, "charge": -1.0, "hydrogen_bonds_accepted": 0}, {"atoms": "Ge2–O1", "group": "OH", "length_ang": 1.815, "bond_order": 0.7, "charge": -0.88, "hydrogen_bonds_accepted": 0, "angle_from_the_leaving_atom": 104}, {"atoms": "Ge2–F3", "group": "F", "length_ang": 1.855, "bond_order": 0.49, "charge": -0.64, "hydrogen_bonds_accepted": 0, "angle_from_the_leaving_atom": 97}, {"atoms": "Ge2–F4", "group": "F", "length_ang": 1.853, "bond_order": 0.47, "charge": -0.61, "hydrogen_bonds_accepted": 1, "angle_from_the_leaving_atom": 96}, {"atoms": "Ge2–O7", "group": "OH", "length_ang": 1.821, "bond_order": 0.69, "charge": -0.85, "hydrogen_bonds_accepted": 1, "angle_from_the_leaving_atom": 102}, {"atoms": "Ge2–O10", "group": "OH₂", "length_ang": 2.733, "bond_order": 0.1, "charge": -0.78, "hydrogen_bonds_accepted": 0, "angle_from_the_leaving_atom": 179}]}, {"point": "intermediate 3", "what": "an adduct", "molecules": "GeSiH₇O₄F₂⁻ + 2 H₂O", "free_energy_at_25_C_kJ_per_mol": {"ωB97M-V": -76.3, "PBE0-D3(BJ)": -60.7, "r²SCAN-D4": -78.8, "LC-ωPBE-D3(BJ)": -64.2, "ωB97M-V in C-PCM": -84.3}, "energy_without_thermal_terms_by_ωB97M-V_kJ_per_mol": -161.3, "centre": "Ge2", "centre's_charge": 1.75, "centre's_neighbours": [{"atoms": "Ge2–O5", "group": "O(Si), which leaves", "length_ang": 1.846, "bond_order": 0.59, "charge": -1.02, "hydrogen_bonds_accepted": 0}, {"atoms": "Ge2–O1", "group": "OH", "length_ang": 1.85, "bond_order": 0.64, "charge": -0.91, "hydrogen_bonds_accepted": 0, "angle_from_the_leaving_atom": 92}, {"atoms": "Ge2–F3", "group": "F", "length_ang": 1.867, "bond_order": 0.48, "charge": -0.65, "hydrogen_bonds_accepted": 0, "angle_from_the_leaving_atom": 174}, {"atoms": "Ge2–F4", "group": "F", "length_ang": 1.839, "bond_order": 0.5, "charge": -0.65, "hydrogen_bonds_accepted": 0, "angle_from_the_leaving_atom": 95}, {"atoms": "Ge2–O7", "group": "OH₂", "length_ang": 2.132, "bond_order": 0.31, "charge": -0.71, "hydrogen_bonds_accepted": 0, "angle_from_the_leaving_atom": 90}, {"atoms": "Ge2–O9", "group": "OH", "length_ang": 1.856, "bond_order": 0.61, "charge": -0.86, "hydrogen_bonds_accepted": 1, "angle_from_the_leaving_atom": 89}]}, {"point": "saddle 4", "what": "Between the two ends of its descents, H18 moves from O10 to O5 and H21 moves from O1 to O10.", "unstable_mode_per_cm": "581i", "that_mode_mostly_changes": ["O5–H18", "O10–H18"], "free_energy_at_25_C_kJ_per_mol": {"ωB97M-V": -41.9, "PBE0-D3(BJ)": -32.7, "r²SCAN-D4": -55.9, "LC-ωPBE-D3(BJ)": -32.8, "ωB97M-V in C-PCM": -47.7}, "energy_without_thermal_terms_by_ωB97M-V_kJ_per_mol": -123.7, "centre": "Ge2", "centre's_charge": 1.74, "centre's_neighbours": [{"atoms": "Ge2–O5", "group": "O(Si), which leaves", "length_ang": 1.992, "bond_order": 0.41, "charge": -0.92, "hydrogen_bonds_accepted": 1}, {"atoms": "Ge2–O1", "group": "OH", "length_ang": 1.893, "bond_order": 0.56, "charge": -0.88, "hydrogen_bonds_accepted": 1, "angle_from_the_leaving_atom": 90}, {"atoms": "Ge2–F3", "group": "F", "length_ang": 1.861, "bond_order": 0.49, "charge": -0.65, "hydrogen_bonds_accepted": 0, "angle_from_the_leaving_atom": 174}, {"atoms": "Ge2–F4", "group": "F", "length_ang": 1.872, "bond_order": 0.47, "charge": -0.64, "hydrogen_bonds_accepted": 0, "angle_from_the_leaving_atom": 86}, {"atoms": "Ge2–O7", "group": "OH", "length_ang": 1.861, "bond_order": 0.63, "charge": -0.93, "hydrogen_bonds_accepted": 0, "angle_from_the_leaving_atom": 92}, {"atoms": "Ge2–O9", "group": "OH", "length_ang": 1.879, "bond_order": 0.59, "charge": -0.87, "hydrogen_bonds_accepted": 1, "angle_from_the_leaving_atom": 86}], "other_changing_bonds": [{"atoms": "O1–H21", "length_ang": 1.642, "bond_order": 0.15}, {"atoms": "O5–H18", "length_ang": 1.242, "bond_order": 0.38}, {"atoms": "O10–H18", "length_ang": 1.178, "bond_order": 0.45}]}, {"point": "intermediate 4", "what": "an adduct", "molecules": "GeSiH₇O₄F₂⁻ + 2 H₂O", "free_energy_at_25_C_kJ_per_mol": {"ωB97M-V": -62.2, "PBE0-D3(BJ)": -46.8, "r²SCAN-D4": -64.5, "LC-ωPBE-D3(BJ)": -50.5, "ωB97M-V in C-PCM": -69.6}, "energy_without_thermal_terms_by_ωB97M-V_kJ_per_mol": -143.6, "centre": "Ge2", "centre's_charge": 1.75, "centre's_neighbours": [{"atoms": "Ge2–O5", "group": "OH(Si), which leaves", "length_ang": 2.158, "bond_order": 0.28, "charge": -0.84, "hydrogen_bonds_accepted": 0}, {"atoms": "Ge2–O1", "group": "OH", "length_ang": 1.838, "bond_order": 0.66, "charge": -0.92, "hydrogen_bonds_accepted": 0, "angle_from_the_leaving_atom": 87}, {"atoms": "Ge2–F3", "group": "F", "length_ang": 1.868, "bond_order": 0.48, "charge": -0.65, "hydrogen_bonds_accepted": 0, "angle_from_the_leaving_atom": 85}, {"atoms": "Ge2–F4", "group": "F", "length_ang": 1.843, "bond_order": 0.5, "charge": -0.65, "hydrogen_bonds_accepted": 0, "angle_from_the_leaving_atom": 175}, {"atoms": "Ge2–O7", "group": "OH", "length_ang": 1.862, "bond_order": 0.59, "charge": -0.87, "hydrogen_bonds_accepted": 1, "angle_from_the_leaving_atom": 89}, {"atoms": "Ge2–O9", "group": "OH", "length_ang": 1.852, "bond_order": 0.63, "charge": -0.9, "hydrogen_bonds_accepted": 0, "angle_from_the_leaving_atom": 83}]}, {"point": "saddle 5", "what": "Between the two ends of its descents, Ge2–O5 breaks.", "unstable_mode_per_cm": "48i", "that_mode_mostly_changes": ["Ge2–O5"], "free_energy_at_25_C_kJ_per_mol": {"ωB97M-V": -60.0, "PBE0-D3(BJ)": -45.6, "r²SCAN-D4": -60.6, "LC-ωPBE-D3(BJ)": -48.2, "ωB97M-V in C-PCM": -68.3}, "energy_without_thermal_terms_by_ωB97M-V_kJ_per_mol": -138.2, "centre": "Ge2", "centre's_charge": 1.78, "centre's_neighbours": [{"atoms": "Ge2–O5", "group": "OH(Si), which leaves", "length_ang": 2.73, "bond_order": 0.09, "charge": -0.9, "hydrogen_bonds_accepted": 0}, {"atoms": "Ge2–O1", "group": "OH", "length_ang": 1.827, "bond_order": 0.67, "charge": -0.84, "hydrogen_bonds_accepted": 1, "angle_from_the_leaving_atom": 78}, {"atoms": "Ge2–F3", "group": "F", "length_ang": 1.85, "bond_order": 0.49, "charge": -0.65, "hydrogen_bonds_accepted": 0, "angle_from_the_leaving_atom": 82}, {"atoms": "Ge2–F4", "group": "F", "length_ang": 1.848, "bond_order": 0.49, "charge": -0.65, "hydrogen_bonds_accepted": 0, "angle_from_the_leaving_atom": 82}, {"atoms": "Ge2–O7", "group": "OH", "length_ang": 1.814, "bond_order": 0.69, "charge": -0.91, "hydrogen_bonds_accepted": 0, "angle_from_the_leaving_atom": 178}, {"atoms": "Ge2–O9", "group": "OH", "length_ang": 1.821, "bond_order": 0.69, "charge": -0.88, "hydrogen_bonds_accepted": 0, "angle_from_the_leaving_atom": 77}]}, {"point": "the products' complex", "molecules": "GeH₃O₃F₂⁻ + SiH₄O + 2 H₂O", "free_energy_at_25_C_kJ_per_mol": {"ωB97M-V": -91.3, "PBE0-D3(BJ)": -82.4, "r²SCAN-D4": -93.2, "LC-ωPBE-D3(BJ)": -83.2, "ωB97M-V in C-PCM": -96.3}, "energy_without_thermal_terms_by_ωB97M-V_kJ_per_mol": -169.1, "centre": "Ge2", "centre's_charge": 1.79, "centre's_neighbours": [{"atoms": "Ge2–O5", "group": "OH(Si), which leaves", "length_ang": 3.793, "bond_order": 0, "charge": -0.94, "hydrogen_bonds_accepted": 0}, {"atoms": "Ge2–O1", "group": "OH", "length_ang": 1.798, "bond_order": 0.71, "charge": -0.86, "hydrogen_bonds_accepted": 1}, {"atoms": "Ge2–F3", "group": "F", "length_ang": 1.848, "bond_order": 0.49, "charge": -0.65, "hydrogen_bonds_accepted": 0}, {"atoms": "Ge2–F4", "group": "F", "length_ang": 1.887, "bond_order": 0.44, "charge": -0.62, "hydrogen_bonds_accepted": 1}, {"atoms": "Ge2–O7", "group": "OH", "length_ang": 1.798, "bond_order": 0.74, "charge": -0.89, "hydrogen_bonds_accepted": 0}, {"atoms": "Ge2–O9", "group": "OH", "length_ang": 1.8, "bond_order": 0.72, "charge": -0.89, "hydrogen_bonds_accepted": 0}]}], "barrier": {"at_25_C_kJ_per_mol": {"ωB97M-V": 55.7, "PBE0-D3(BJ)": 54.2, "r²SCAN-D4": 41.8, "LC-ωPBE-D3(BJ)": 55.0, "ωB97M-V in C-PCM": 57.6}, "range_over_the_methods_kJ_per_mol": 15.8, "that_range_as_percent_of_ωB97M-V's_barrier": 28, "by_ωB97M-V_it_runs": "from intermediate 2 to saddle 4", "its_parts_by_ωB97M-V_kJ_per_mol": {"energy_in_a_vacuum": 83.4, "the_continuum": -26.5, "zero_point_energy": -9.3, "thermal_enthalpy": -5.7, "minus_T_times_entropy": 13.8}, "the_same_rise_by_the_structures'_B3LYP-D4_kJ_per_mol": 50.8}, "rates": [{"celsius": 25, "barrier_by_ωB97M-V_kJ_per_mol": 55.7, "log10_of_the_rate_per_second_with_1_mol_per_L_of_etchant": {"ωB97M-V": 3.0, "PBE0-D3(BJ)": 3.3, "r²SCAN-D4": 5.5, "LC-ωPBE-D3(BJ)": 3.2, "ωB97M-V in C-PCM": 2.7}}, {"celsius": 80, "barrier_by_ωB97M-V_kJ_per_mol": 57.6, "log10_of_the_rate_per_second_with_1_mol_per_L_of_etchant": {"ωB97M-V": 4.3, "PBE0-D3(BJ)": 4.6, "r²SCAN-D4": 6.4, "LC-ωPBE-D3(BJ)": 4.4, "ωB97M-V in C-PCM": 4.1}}], "another_path": {"mechanism": "associative: the centre takes a new group, and the bond breaks afterwards", "points": ["the reactants' complex", "saddle 1", "intermediate 1", {"point": "saddle 6", "what": "Between the two ends of its descents, H11 moves from O8 to O1.", "unstable_mode_per_cm": "750i", "that_mode_mostly_changes": ["O8–H11", "O1–H11"], "free_energy_at_25_C_kJ_per_mol": {"ωB97M-V": -16.8, "PBE0-D3(BJ)": -15.8, "r²SCAN-D4": -32.8, "LC-ωPBE-D3(BJ)": -9.8, "ωB97M-V in C-PCM": -27.2}, "energy_without_thermal_terms_by_ωB97M-V_kJ_per_mol": -92.1, "note": "By ωB97M-V, with the thermal terms, it lies under a neighbouring minimum, and so is no barrier from that side.", "centre": "Ge2", "centre's_charge": 1.79, "centre's_neighbours": [{"atoms": "Ge2–O5", "group": "O(Si), which leaves", "length_ang": 1.791, "bond_order": 0.69, "charge": -0.99, "hydrogen_bonds_accepted": 0}, {"atoms": "Ge2–O1", "group": "OH", "length_ang": 1.735, "bond_order": 0.93, "charge": -0.98, "hydrogen_bonds_accepted": 0, "angle_from_the_leaving_atom": 123}, {"atoms": "Ge2–F3", "group": "F", "length_ang": 1.788, "bond_order": 0.58, "charge": -0.6, "hydrogen_bonds_accepted": 0, "angle_from_the_leaving_atom": 117}, {"atoms": "Ge2–F4", "group": "F", "length_ang": 1.842, "bond_order": 0.51, "charge": -0.63, "hydrogen_bonds_accepted": 0, "angle_from_the_leaving_atom": 92}, {"atoms": "Ge2–O9", "group": "OH₂", "length_ang": 2.036, "bond_order": 0.39, "charge": -0.71, "hydrogen_bonds_accepted": 0, "angle_from_the_leaving_atom": 84}], "other_changing_bonds": [{"atoms": "O1–H11", "length_ang": 1.172, "bond_order": 0.46}, {"atoms": "O8–H11", "length_ang": 1.256, "bond_order": 0.39}]}, {"point": "intermediate 5", "what": "an adduct", "molecules": "GeSiH₆O₃F₂ + OH⁻ + 2 H₂O", "free_energy_at_25_C_kJ_per_mol": {"ωB97M-V": -14.7, "PBE0-D3(BJ)": -13.2, "r²SCAN-D4": -29.4, "LC-ωPBE-D3(BJ)": -7.6, "ωB97M-V in C-PCM": -27.4}, "energy_without_thermal_terms_by_ωB97M-V_kJ_per_mol": -96.2, "centre": "Ge2", "centre's_charge": 1.81, "centre's_neighbours": [{"atoms": "Ge2–O5", "group": "O(Si), which leaves", "length_ang": 1.784, "bond_order": 0.7, "charge": -0.99, "hydrogen_bonds_accepted": 0}, {"atoms": "Ge2–O1", "group": "OH", "length_ang": 1.757, "bond_order": 0.84, "charge": -0.92, "hydrogen_bonds_accepted": 0, "angle_from_the_leaving_atom": 123}, {"atoms": "Ge2–F3", "group": "F", "length_ang": 1.833, "bond_order": 0.52, "charge": -0.62, "hydrogen_bonds_accepted": 0, "angle_from_the_leaving_atom": 92}, {"atoms": "Ge2–F4", "group": "F", "length_ang": 1.783, "bond_order": 0.59, "charge": -0.59, "hydrogen_bonds_accepted": 0, "angle_from_the_leaving_atom": 118}, {"atoms": "Ge2–O9", "group": "OH₂", "length_ang": 1.996, "bond_order": 0.42, "charge": -0.71, "hydrogen_bonds_accepted": 0, "angle_from_the_leaving_atom": 86}]}, {"point": "saddle 7", "what": "Between the two ends of its descents, H16 moves from O7 to O8 and H19 moves from O9 to O7.", "unstable_mode_per_cm": "896i", "that_mode_mostly_changes": ["O8–H16", "O7–H16"], "free_energy_at_25_C_kJ_per_mol": {"ωB97M-V": -20.2, "PBE0-D3(BJ)": -21.6, "r²SCAN-D4": -40.1, "LC-ωPBE-D3(BJ)": -15.8, "ωB97M-V in C-PCM": -32.6}, "energy_without_thermal_terms_by_ωB97M-V_kJ_per_mol": -91.2, "note": "By ωB97M-V, with the thermal terms, it lies under a neighbouring minimum, and so is no barrier from that side.", "centre": "Ge2", "centre's_charge": 1.81, "centre's_neighbours": [{"atoms": "Ge2–O5", "group": "O(Si), which leaves", "length_ang": 1.787, "bond_order": 0.7, "charge": -0.99, "hydrogen_bonds_accepted": 0}, {"atoms": "Ge2–O1", "group": "OH", "length_ang": 1.768, "bond_order": 0.81, "charge": -0.9, "hydrogen_bonds_accepted": 0, "angle_from_the_leaving_atom": 122}, {"atoms": "Ge2–F3", "group": "F", "length_ang": 1.785, "bond_order": 0.58, "charge": -0.59, "hydrogen_bonds_accepted": 0, "angle_from_the_leaving_atom": 119}, {"atoms": "Ge2–F4", "group": "F", "length_ang": 1.838, "bond_order": 0.51, "charge": -0.62, "hydrogen_bonds_accepted": 0, "angle_from_the_leaving_atom": 91}, {"atoms": "Ge2–O9", "group": "OH₂", "length_ang": 1.957, "bond_order": 0.46, "charge": -0.73, "hydrogen_bonds_accepted": 0, "angle_from_the_leaving_atom": 87}], "other_changing_bonds": [{"atoms": "O7–H16", "length_ang": 1.176, "bond_order": 0.47}, {"atoms": "O7–H19", "length_ang": 1.407, "bond_order": 0.28}, {"atoms": "O8–H16", "length_ang": 1.253, "bond_order": 0.4}, {"atoms": "O9–H19", "length_ang": 1.08, "bond_order": 0.57}]}, "intermediate 2", "saddle 3", "intermediate 3", "saddle 4", "intermediate 4", "saddle 5", "the products' complex"], "barrier_at_25_C_kJ_per_mol": {"ωB97M-V": 55.7, "PBE0-D3(BJ)": 54.2, "r²SCAN-D4": 41.8, "LC-ωPBE-D3(BJ)": 55.0, "ωB97M-V in C-PCM": 57.6}}, "net_reaction": {"about": "That bond's reaction with the neutral reagent, between separate molecules in the continuum with no explicit water, each at 1 mol/L but for water, which is pure. Against eight measured equilibria, ωB97M-V's net reactions are 28 kJ/mol (109%) too favourable for the four in which HF replaces a borate's OH, and 6 (47%) off on average for the rest.", "smiles": "O + [OH][Ge]([F])([F])[O][SiH3] >> O[SiH3] + [OH][Ge]([OH])([F])[F]", "free_energy_at_25_C_kJ_per_mol": {"ωB97M-V": -6.6, "PBE0-D3(BJ)": -6.8, "r²SCAN-D4": -8.3, "LC-ωPBE-D3(BJ)": -4.9, "CCSD(T)": -4.8, "ωB97M-V in C-PCM": -4.2}, "energy_without_thermal_terms_by_ωB97M-V_kJ_per_mol": 7.3}, "other_saddles_or_held_points": {"about": "These are the structures' own B3LYP-D4 energies, with no thermal terms, above the reactants' complex. None is on the paths above.", "list": [{"between": ["intermediate 4", "an adduct"], "is_a_saddle": true, "energy_kJ_per_mol": 12.8, "changing_bonds_ang": ["O–H 1.55", "O–H 1.17", "O–H 1.25", "O–H 1.03"]}, {"between": ["the products' complex", "intermediate 2"], "is_a_saddle": true, "energy_kJ_per_mol": 18.6, "changing_bonds_ang": ["Ge–O 2.79"]}, {"between": ["the products' complex", "intermediate 3"], "is_a_saddle": true, "energy_kJ_per_mol": 19.8, "changing_bonds_ang": ["Ge–O 2.09", "O–H 1.29", "O–H 1.47", "O–H 1.15", "O–H 1.06"]}, {"between": ["the reactants' complex", "intermediate 2"], "is_a_saddle": true, "energy_kJ_per_mol": 30.5, "changing_bonds_ang": ["O–H 1.40", "Ge–O 2.02", "O–H 1.23", "O–H 1.20", "O–H 1.09"]}]}, "starts_in_the_search": 10211, "series": ["Ge–OSiH₃, with OH or F on the centre, in which what changes is the number of F groups on the centre", "Ge(OH)F₂–OSiH₃ with each etchant"], "structures_ang": {"the separate cluster": ["O -0.495 -1.999 0.074", "Ge -1.225 -0.424 0.258", "F -2.601 -0.207 -0.789", "F -1.912 -0.199 1.846", "O -0.098 0.848 -0.045", "Si 1.522 1.114 -0.334", "H -1.110 -2.737 0.234", "H 1.848 0.696 -1.716", "H 2.334 0.344 0.635", "H 1.737 2.566 -0.162"], "the reactants' complex": ["O 0.637 -1.886 0.629", "Ge -0.858 -1.719 -0.142", "F -2.246 -2.255 0.817", "F -1.043 -2.726 -1.580", "O -1.341 -0.111 -0.705", "Si -2.501 0.995 -0.267", "O 1.077 1.096 -1.763", "O 1.068 0.100 2.397", "O 2.689 -0.956 -0.830", "O 0.982 2.380 0.771", "H 0.893 -0.655 1.768", "H -3.843 0.510 -0.670", "H -2.178 2.249 -0.983", "H -2.476 1.215 1.198", "H 1.707 0.378 -1.512", "H 0.330 0.076 3.024", "H 0.202 0.700 -1.595", "H 2.912 -1.626 -1.493", "H 1.950 -1.358 -0.294", "H 0.996 1.594 1.363", "H 1.042 2.000 -0.132"], "saddle 1": ["O 1.047 0.083 1.407", "Ge -0.595 0.349 1.082", "F -1.173 1.528 2.308", "F -1.786 -0.899 1.494", "O -1.145 1.182 -0.375", "Si -2.459 1.137 -1.373", "O 2.063 -2.259 0.738", "O -0.216 -1.550 -0.782", "O 2.045 0.648 3.818", "O 0.706 -0.063 -2.965", "H 0.584 -1.971 -0.404", "H -2.654 -0.216 -1.946", "H -3.685 1.523 -0.631", "H -2.207 2.109 -2.461", "H 1.744 -1.352 1.028", "H 0.113 -1.045 -1.558", "H 2.896 -2.099 0.271", "H 2.205 1.603 3.828", "H 1.642 0.468 2.922", "H 0.806 0.865 -2.702", "H 0.069 -0.039 -3.696"], "intermediate 1": ["O 0.231 -1.716 -0.438", "Ge -1.035 -0.812 0.293", "F -2.460 -1.363 -0.736", "F -1.843 -1.460 1.750", "O -1.390 0.914 -0.016", "Si -2.440 1.631 -1.068", "O 1.867 1.711 0.434", "O 1.917 -2.219 1.536", "O 0.299 -0.005 1.750", "O 2.022 -0.131 -1.549", "H 1.316 -2.161 0.730", "H -2.175 3.088 -0.991", "H -2.218 1.175 -2.463", "H -3.854 1.381 -0.694", "H 1.955 1.129 -0.368", "H 1.375 2.489 0.131", "H 1.641 -3.021 2.005", "H 0.936 -0.732 1.959", "H 0.862 0.700 1.310", "H 1.675 0.151 -2.408", "H 1.320 -0.749 -1.168"], "saddle 2": ["O 1.487 -1.374 -0.882", "Ge 0.251 -1.783 0.267", "F -1.463 -1.972 -0.201", "F 0.461 -3.594 0.174", "O 0.495 -1.786 2.035", "Si 0.396 -0.625 3.204", "O -2.342 1.112 -1.000", "O 1.551 1.023 -1.196", "O -0.281 0.237 0.455", "O -0.408 2.038 -2.690", "H 1.598 -0.184 -1.073", "H 0.803 -1.291 4.467", "H -0.985 -0.111 3.364", "H 1.319 0.506 2.947", "H -2.854 0.405 -1.422", "H -1.724 1.443 -1.705", "H 2.387 1.425 -0.920", "H 0.427 0.748 -0.055", "H -1.135 0.473 -0.012", "H 0.390 1.694 -2.196", "H -0.371 1.615 -3.561"], "intermediate 2": ["O -0.270 -1.543 -0.826", "Ge 0.126 0.188 -1.132", "F 1.188 -0.261 -2.562", "F -0.933 0.617 0.371", "O -0.961 1.144 -2.181", "Si -2.330 2.004 -1.848", "O 1.536 1.004 -0.364", "O 0.899 -2.357 1.606", "O -0.240 -0.137 2.882", "O 3.227 -1.024 0.728", "H 0.132 -2.091 -1.520", "H -3.404 1.141 -1.297", "H -2.066 3.119 -0.905", "H -2.787 2.570 -3.141", "H 1.258 1.440 0.457", "H 0.457 -2.181 0.746", "H 0.526 -1.658 2.189", "H -1.043 -0.316 3.394", "H -0.559 0.179 2.008", "H 2.487 -1.561 1.093", "H 2.759 -0.277 0.302"], "saddle 3": ["O 1.385 1.532 -0.409", "Ge 0.231 0.186 -0.798", "F 1.321 -0.351 -2.200", "F -0.585 0.534 0.828", "O -1.044 0.968 -1.812", "Si -1.231 2.523 -2.302", "O -0.384 -1.521 -0.650", "O -0.993 -0.732 3.188", "O 0.196 -2.813 1.716", "O 2.137 -1.026 0.740", "H 2.108 1.519 -1.054", "H -0.076 2.987 -3.115", "H -2.457 2.585 -3.136", "H -1.390 3.447 -1.149", "H -0.019 -2.045 -1.381", "H -0.903 -0.223 2.352", "H -1.948 -0.823 3.323", "H -0.243 -2.222 2.367", "H -0.122 -2.463 0.851", "H 1.604 -1.685 1.237", "H 2.413 -0.376 1.403"], "intermediate 3": ["O -1.751 1.111 1.676", "Ge -0.706 1.367 0.172", "F -0.117 2.992 0.877", "F -2.027 2.224 -0.778", "O -1.118 -0.310 -0.480", "Si -1.855 -1.614 0.161", "O 0.873 0.519 1.327", "O 1.960 -1.617 0.209", "O 0.551 1.546 -1.182", "O 1.861 -0.513 -2.256", "H -1.740 1.919 2.211", "H -1.695 -2.746 -0.790", "H -1.265 -2.026 1.464", "H -3.314 -1.402 0.370", "H 0.514 0.249 2.188", "H 1.983 -1.317 -0.738", "H 2.887 -1.748 0.461", "H 1.252 -0.962 -2.861", "H 1.058 2.361 -1.054", "H 1.296 -0.305 0.930", "H 1.353 0.272 -1.908"], "saddle 4": ["O 0.329 -0.017 -2.080", "Ge 0.675 1.078 -0.575", "F 2.213 1.824 -1.311", "F 0.883 2.143 0.950", "O -0.852 0.245 0.394", "Si -1.457 0.691 1.866", "O -0.424 2.390 -1.305", "O 0.976 -2.827 0.240", "O 1.732 -0.272 0.193", "O -1.155 -1.757 -0.891", "H -0.128 0.509 -2.753", "H -0.479 0.486 2.961", "H -1.908 2.102 1.861", "H -2.631 -0.184 2.119", "H -0.387 3.175 -0.741", "H -0.462 -2.351 -0.470", "H 0.873 -3.097 1.165", "H -1.131 -0.827 -0.168", "H 2.641 -0.162 -0.125", "H 1.319 -1.886 0.272", "H -0.628 -1.264 -1.603"], "intermediate 4": ["O 0.289 1.254 1.734", "Ge 1.422 0.302 0.644", "F 1.764 -0.889 2.042", "F 2.934 1.263 1.074", "O -0.266 -0.970 0.209", "Si -0.199 -2.239 -0.884", "O 0.917 1.407 -0.768", "O -2.596 0.165 0.437", "O 2.288 -0.846 -0.524", "O -1.632 2.110 -1.152", "H 0.301 0.856 2.616", "H 0.149 -1.784 -2.247", "H -1.572 -2.805 -0.913", "H 0.739 -3.272 -0.403", "H 1.340 1.113 -1.587", "H -1.173 -0.545 0.370", "H -2.759 0.501 1.331", "H -0.668 1.880 -1.018", "H 2.800 -1.491 -0.014", "H -2.355 0.965 -0.106", "H -1.722 3.023 -0.842"], "saddle 5": ["O -0.497 -1.810 0.456", "Ge -1.176 -0.293 1.214", "F -1.818 0.146 -0.466", "F -0.079 -0.579 2.673", "O 1.160 0.598 0.119", "Si 1.694 2.105 0.539", "O -2.717 -0.948 1.911", "O -0.213 -2.365 -2.157", "O -1.163 1.474 1.655", "O 1.224 -0.083 -2.469", "H 0.147 -2.220 1.054", "H 3.020 2.354 -0.090", "H 1.845 2.145 2.009", "H 0.777 3.183 0.090", "H 1.209 0.344 -0.845", "H -1.089 -2.334 -2.569", "H -0.372 -2.190 -1.191", "H -3.209 -0.246 2.364", "H -1.575 1.974 0.935", "H 0.717 -0.937 -2.464", "H 2.116 -0.317 -2.767"], "the products' complex": ["O -0.751 -0.668 -1.151", "Ge -1.881 -0.304 0.199", "F -2.765 0.905 -0.884", "F -1.014 -1.522 1.350", "O 0.749 1.404 -1.936", "Si 1.379 2.349 -0.739", "O -3.406 -1.241 0.362", "O 1.626 -1.190 1.779", "O -1.426 0.993 1.360", "O 1.401 -2.334 -0.729", "H -0.046 -1.328 -0.932", "H 2.463 3.150 -1.355", "H 1.936 1.526 0.367", "H 0.362 3.270 -0.168", "H 0.159 0.645 -1.672", "H 0.645 -1.239 1.745", "H 1.829 -0.250 1.647", "H -3.258 -2.009 0.936", "H -1.758 1.846 1.037", "H 1.671 -1.952 0.139", "H 2.084 -2.052 -1.355"], "saddle 6": ["O 0.777 -0.709 -1.350", "Ge -0.803 -0.030 -1.119", "F -1.263 1.446 -2.017", "F -1.633 -1.034 -2.421", "O -1.953 -0.604 0.129", "Si -3.124 -1.765 0.064", "O 2.040 2.453 -0.437", "O 2.603 -0.048 0.108", "O -0.238 1.310 0.306", "O 1.053 0.005 2.218", "H 1.660 -0.395 -0.645", "H -3.664 -1.884 1.441", "H -4.227 -1.387 -0.852", "H -2.574 -3.080 -0.350", "H 2.408 3.060 0.222", "H 2.445 1.554 -0.237", "H 3.391 -0.573 -0.089", "H 0.116 0.824 1.112", "H 0.542 1.866 0.003", "H 0.690 -0.875 2.404", "H 1.754 -0.136 1.510"], "intermediate 5": ["O 0.722 -0.751 -1.398", "Ge -0.859 -0.041 -1.106", "F -1.642 -0.990 -2.466", "F -1.285 1.469 -1.952", "O -2.004 -0.693 0.097", "Si -3.171 -1.857 -0.024", "O 1.936 2.399 -0.401", "O 2.647 -0.001 0.133", "O -0.257 1.184 0.350", "O 1.047 -0.235 2.116", "H 1.493 -0.449 -0.780", "H -3.721 -2.032 1.342", "H -4.266 -1.442 -0.936", "H -2.609 -3.148 -0.490", "H 2.286 3.024 0.251", "H 2.385 1.501 -0.201", "H 3.496 -0.437 -0.022", "H 0.128 0.659 1.127", "H 0.510 1.775 0.053", "H 1.805 -0.210 1.428", "H 1.360 0.275 2.878"], "saddle 7": ["O 0.728 -0.794 -1.349", "Ge -0.829 0.000 -1.082", "F -1.235 1.447 -2.045", "F -1.627 -1.025 -2.383", "O -1.989 -0.578 0.149", "Si -3.170 -1.732 0.069", "O 1.951 2.329 -0.417", "O 2.716 0.113 0.163", "O -0.187 1.275 0.257", "O 1.069 -0.046 2.214", "H 1.487 -0.464 -0.776", "H -3.738 -1.833 1.436", "H -4.249 -1.349 -0.873", "H -2.621 -3.053 -0.323", "H 2.239 2.981 0.238", "H 2.447 1.300 -0.137", "H 3.634 -0.118 -0.034", "H 0.123 0.785 1.073", "H 0.690 1.823 -0.054", "H 0.751 -0.954 2.330", "H 1.811 -0.107 1.543"]}, "run_times": ["search by a learned potential (OrbMol-v2) plus a model of solvation, 2 runs (11 to 21 atoms): 298 to 1,079 s each on 16 vCPUs (AMD EPYC, Intel Xeon).", "convergence of saddles, with the descents to their ends, by B3LYP-D4 in C-PCM water, in PySCF, 12 runs (21 atoms): 205 to 756 s each on 8 vCPUs (AMD EPYC, Intel Xeon).", "relaxation of the lowest candidates by B3LYP-D4 in C-PCM water, in PySCF, 7 runs (21 atoms): 279 to 551 s each on 8 vCPUs (AMD EPYC).", "vibrations by B3LYP-D4 in C-PCM water, in PySCF, 14 runs (21 atoms): 404 to 611 s each on 16 vCPUs (AMD EPYC, Intel Xeon).", "def2-TZVPD single points in PySCF, in four functionals in SMD water, and in ωB97M-V also in C-PCM and a vacuum, 23 runs (3 to 21 atoms): 18 to 771 s each on 4 vCPUs (AMD EPYC, Intel Xeon).", "search by a learned potential (OrbMol-v2) plus a model of solvation, 4 runs (3 to 10 atoms): 10 to 204 s each on 4 vCPUs (AMD EPYC).", "relaxation of the lowest candidates by B3LYP-D4 in C-PCM water, in PySCF, 5 runs (3 to 11 atoms): 17 to 192 s each on 4 vCPUs (AMD EPYC).", "vibrations by B3LYP-D4 in C-PCM water, in PySCF, 5 runs (3 to 11 atoms): 7 to 223 s each on 4 vCPUs (AMD EPYC)."]}